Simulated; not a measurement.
{"formula": "Rb3Zn2NiF9", "space_group": "P-3m1", "property": "relaxed structure and formation energy", "method": {"name": "r²SCAN+U (U = 2.4 eV on Ni)", "program": "dft", "known_error": "On oxides and halides with a U in our tests, it missed measured formation enthalpies by 0.03 eV per atom and volumes by 1% on average. Its competing phases and elements may have used any of our builds. Put on one zero, their energies agreed within 0.13 meV per atom in nine of ten, but about one magnetic run in fifty ended in another state."}, "notes": ["A learned potential took the relaxation's first steps, and DFT finished it. No distortion of lower symmetry was looked for, except any that an order of spins or orbitals brings, so the crystal may be unstable against one.", "The hull is built from a list of measured and predicted phases of these elements, in the same method. Most of those were relaxed by a learned potential and then loosely by DFT, which in a few left the potential's cell as it was.", "The energies of the metals with a U, and of O₂, F₂ and Cl₂, each have a shift that is fitted to measured formation enthalpies.", "In our tests on fluorides of Cr and Co, the method favoured the metal's higher valence by about 0.2 eV per metal atom, which bears on the energy above the hull.", "A label such as Rb1 counts that element's sites, in the structure's order.", "The formation energy is relative to bcc Rb, hcp Zn, Ni's fitted energy and F₂'s fitted energy.", "Our list of phases has no other structure of this formula, so none was compared.", "Its gap is called direct or indirect in the zone of the magnetic cell, which is twice as large as the crystal's primitive cell and folds its bands.", "In our tests on five chlorides and bromides, the gap in r²SCAN with a U was up to 1.5 eV too narrow. We have tested no fluoride, whose gap may be several eV too narrow.", "r²SCAN+U can choose the wrong magnetic order, or give one to a crystal that really has none."], "structure": {"cell": {"a": 5.792, "c": 7.094}, "sites": [["Rb", "1a", 0, 0, 0], ["Rb", "2d", "1/3", "2/3", 0.3339], ["Zn", "2d", "1/3", "2/3", 0.8324], ["Ni", "1b", 0, 0, 0.5], ["F", "3e", 0.5, 0, 0], ["F", "6i", 0.1659, 0.8341, 0.6656]], "relaxed_in": "r²SCAN+U (U = 2.4 eV on Ni)", "before_relaxation": {"source": "a calculated one from the Alexandria database", "space_group": "P-3m1", "cell": {"a": 5.893, "c": 7.218}, "sites": [["Rb", "1a", 0, 0, 0], ["Rb", "2d", "1/3", "2/3", 0.3334], ["Zn", "2d", "1/3", "2/3", 0.8316], ["Ni", "1b", 0, 0, 0.5], ["F", "3e", 0.5, 0, 0], ["F", "6i", 0.1654, 0.8346, 0.6649]]}}, "values": {"formation_energy_eV_per_atom": -2.768, "energy_above_hull_meV_per_atom": 2, "band_gap_eV": 4.77, "gap_is_direct": false, "least_direct_gap_eV": 4.83, "density_g_per_cm3": 4.97, "volume_Å3_per_atom": 13.74, "magnetic_order": "antiferromagnetic", "kind_of_order_is_decided_in_this_method": true, "net_moment_μB_per_formula_unit": 0.0, "dimensions_of_bonding": 3, "is_polar": false, "nearest_neighbours_Å": {"Ni–F": 2.04, "Zn–F": 2.05, "Rb–F": 2.89}, "neighbours": {"Rb1": "12 F at 2.90 Å [RbF₁₂ cuboctahedron]", "Rb2": "12 F (3 at 2.89 and 9 at 2.90 Å) [RbF₁₂ cuboctahedron]", "Zn": "6 F at 2.05 Å [ZnF₆ octahedron]", "Ni": "6 F at 2.04 Å [NiF₆ octahedron]", "F1": "2 Zn at 2.05 Å (180° apart) and 4 Rb at 2.90 Å", "F2": "1 Ni at 2.04 Å, 1 Zn at 2.05 Å (Ni–F–Zn 180°) and 4 Rb (1 at 2.89 and 3 at 2.90 Å)"}, "shortest_distances_of_other_pairs_Å": {"Rb–Zn": 3.54, "Rb–Ni": 3.55}, "lowest_mixture_of_other_formulas": [{"formula": "RbZnF3", "space_group": "Pm-3m", "share_of_atoms": 0.667, "formation_energy_eV_per_atom": -2.83, "structure_is_by_analogy": true}, {"formula": "RbNiF3", "space_group": "Pm-3m", "share_of_atoms": 0.333, "formation_energy_eV_per_atom": -2.649, "structure_is_by_analogy": true}], "energy_above_that_mixture_meV_per_atom": 2}, "notes_on_the_results": {"notes": ["Through its 6 F, Zn shares corners with 3 Zn (Zn–F–Zn 180°) and 3 Ni. Through its 6 F, Ni shares corners with 6 Zn. That count leaves out Rb.", "The RbNiF₃ in the mixture lies 2 meV per atom below a measured form, which is in space group P6_3/mmc (COD 1526766).", "Occupations of the d shells' natural orbitals, out of 1 for each spin, with U = 2.4 eV on Ni: Ni, majority 1.00 × 5 and minority 1.00 × 3, 0.10 × 2."]}, "run_times": {"relaxation_and_ground_state": ["The learned potential PET-OMat, first guess at the structure, which DFT may not use (15 atoms): 10 s on 4 vCPUs (AMD EPYC).", "r²SCAN+U single point, 4 runs: from 8 s (15 atoms, 4×4×4 k-mesh, spin-polarised, light settings) to 15 s (30 atoms, 32 k-points, spin-polarised, light settings) on 4 vCPUs, summing to 44 s.", "r²SCAN+U single point, 5 runs (spin-polarised): from 6 s (30 atoms, 32 k-points, light settings) to 50 s (30 atoms, 144 k-points) on 16 vCPUs (AMD EPYC), summing to 84 s.", "r²SCAN+U relaxation (15 atoms, 4×4×4 k-mesh, spin-polarised, 5 steps): 11 s on 16 vCPUs (AMD EPYC).", "r²SCAN+U single point with band energies, 3 runs (30 atoms, 144 k-points, spin-polarised): from 47 s (bands at 43 k-points) to 59 s (bands at 75 k-points) on 16 vCPUs (AMD EPYC), summing to 2.6 min.", "Together these used 71 vCPU-minutes."]}}